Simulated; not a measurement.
{"formula": "Sc6AuGa5", "space_group": "Cmmm", "property": "plasma frequency and Fermi velocity", "method": {"name": "r²SCAN", "program": "The DFT code and BoltzTraP2 26.3.1", "known_error": "In our tests on 28 metals, its plasma frequencies missed the measured ones by 13% in the median and were mostly too high, most of all in the magnets Fe and FeSn, at 1.7 and 2.6 times the measured."}, "notes": ["BoltzTraP2 interpolated the bands from 1060 irreducible k-points. The sums over the Fermi surface are at 300 K, without spin–orbit coupling. The plasma frequency is Drude's, unscreened. All electrons are taken to have one mean free path λ, which isn't calculated. Correlations that make electrons heavier are left out."], "structure": {"cell": {"a": 4.726, "b": 14.188, "c": 6.758}, "sites": [["Sc", "4k", 0, 0, 0.2527], ["Sc", "8n", 0, 0.3329, 0.2505], ["Au", "2b", 0.5, 0, 0], ["Ga", "2c", 0.5, 0, 0.5], ["Ga", "4i", 0, 0.1646, 0], ["Ga", "4j", 0, 0.1671, 0.5]], "relaxed_in": "r²SCAN", "starting_structure": "a calculated one from the Alexandria database"}, "values": {"plasma_frequency_eV": 2.72, "rms_fermi_velocity_1e5_m_per_s": 3.03, "resistivity_times_mean_free_path_1e-16_ohm_m2": 22.7, "lowest_plasma_frequency_eV": 2.41, "highest_plasma_frequency_eV": 2.99, "resistivity_times_mean_free_path_along_best_axis_1e-16_ohm_m2": 19.0, "resistivity_times_mean_free_path_along_worst_axis_1e-16_ohm_m2": 28.9}, "ground_state": {"method": "r²SCAN", "program": "dft", "energy_above_hull_meV_per_atom": 48, "magnetic_order": "none"}, "notes_on_the_results": {"notes": ["The plasma frequency is 2.99 eV along c, 2.74 along a and 2.41 along b, with a root mean square of 2.72. On their own k-mesh, these sums have 0.58 states per eV and atom at the Fermi level.", "The resistivity times λ is 19.0 × 10⁻¹⁶ Ω m² along c, 22.4 along a and 28.9 along b, with a harmonic mean of 22.7."]}, "run_times": {"this_property": ["r²SCAN single point with band energies, 7 runs (12 atoms, 192 k-points): from 9 s (bands at 70 k-points) to 32 s (bands at 1,060 k-points) on 16 vCPUs (AMD EPYC), summing to 2.1 min.", "BoltzTraP2, band interpolation and Boltzmann transport, 4 runs (12 atoms, 8 bands): from 4 s (70 irreducible k-points) to 11 s (1,060 irreducible k-points) on 4 vCPUs (AMD EPYC), summing to 26 s.", "Together these used 36 vCPU-minutes."]}}